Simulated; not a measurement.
{"formula": "Na3Bi2InS6", "space_group": "C2/m", "property": "spin–orbit splittings at the band edges", "method": {"name": "r²SCAN with spin–orbit coupling", "program": "dft", "known_error": "In our tests on 11 semiconductors with no atom heavier than tellurium, r²SCAN's split-off energies were typically 5% under the measured ones (in Carrier and Wei, arXiv:cond-mat/0403409), while its gaps are usually too narrow, and its spin splittings have had only one test against measurement (Sakano et al., arXiv:1205.3005)."}, "notes": ["The bands, and so the gap, were made self-consistent with spin–orbit coupling, with no atom moved.", "The crystal has an inversion, which with time reversal keeps every level twofold, so no band's spins are split.", "Coordinates of k are in the reciprocal axes of the conventional cell.", "The remaining notes are on the crystal's structure and ground state.", "Without spin–orbit coupling, the gap in r²SCAN of a compound of Pb, Bi or Po can be far wider than the real one, as it is in PbTe and Bi₂Te₃.", "With spin–orbit coupling a gap in r²SCAN is usually too narrow, so it needn't be nearer the real one than the gap without."], "structure": {"cell": {"a": 6.888, "b": 11.943, "c": 7.091, "beta": 108.96}, "sites": [["Na", "2a", 0, 0, 0], ["Na", "4g", 0, 0.3304, 0], ["Bi", "4h", 0, 0.1664, 0.5], ["In", "2d", 0, 0.5, 0.5], ["S", "4i", 0.2616, 0, 0.7301], ["S", "8j", 0.2359, 0.3419, 0.7325]], "relaxed_in": "r²SCAN", "starting_structure": "a calculated one from the Alexandria database"}, "values": {"r²SCAN_gap_without_the_coupling_eV": 2.0, "r²SCAN_gap_with_the_coupling_eV": 1.57, "valence_top_at": "zone-boundary point k = (0, 1, 0)", "conduction_bottom_at": "zone-boundary point k = (0, 0, 0.5)", "valence_spin_splitting_meV": 0, "valence_spin_splitting_coefficient_α_eV_Å": 0, "conduction_spin_splitting_meV": 0, "conduction_spin_splitting_coefficient_α_eV_Å": 0}, "ground_state": {"method": "r²SCAN", "program": "dft", "energy_above_hull_meV_per_atom": 10, "magnetic_order": "none"}, "notes_on_the_results": {"notes": ["Without the coupling, neither edge is a threefold level that lies clear of the other bands, so no split-off energy is given."]}, "run_times": {"this_property": ["r²SCAN+SOC single point with band energies (12 atoms, 36 k-points, with a search for the band edges over many further k-points): 7 s on 16 vCPUs (AMD EPYC)."]}}